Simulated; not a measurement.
{"formula": "Hg3CdS4", "space_group": "Pmn2_1", "property": "point defect", "of": {"defect": "Li on Hg's site", "site": ["Hg", "2a", 0, 0.1672, 0]}, "method": {"name": "r²SCAN+rVV10 supercell at one k-point, searched from several starting structures in PBEsol, corrected for its size, and set against HSE06's band edges", "program": "VASP 6.6.1, with our DFT code for the band edges and the permittivity, and pydefect 0.10.1 for the correction", "known_error": "Twenty-four acceptors' levels were 0.26 eV from measured ones on average, and mostly too deep; formation energies were 0.5 eV off for Schottky and Frenkel pairs, nearly all in halides, and a like calculation of neutral oxygen vacancies was 0.8 eV off."}, "notes": ["Charges from +3 to −1 were calculated, in a supercell of 48 atoms whose images lie 9.9 Å apart. There, at one mean-value k-point, away from Γ, VASP relaxed 17 defect structures with PBEsol, and then, with r²SCAN+rVV10, the best at each charge that the defect held. A relaxation stops, often at its first step in the second functional, once it is predicted to gain under 4 meV more in the first or 8 meV in the second, and that gain is counted. One that runs out of steps may have up to 50 meV left. The size correction (after Kumagai and Oba) uses a static permittivity of 15.6 to 16.8 by axis, from our DFT code's perturbation theory with r²SCAN. That functional gives this crystal a direct gap of only 0.31 eV, so the permittivity is a rough one, from a coarse k-mesh that avoids the points of high symmetry. Of two sites it is on the one that is lowest at a charge of −1, by 0.00 eV in PBEsol. Its other charges were started only there, and on another site its levels may differ.", "Only the nearest neighbours are listed, so longer bonds may be left out."], "caution": "Some of these results are doubtful; see the notes after them.", "structure": {"cell": {"a": 8.323, "b": 7.209, "c": 6.791}, "sites": [["Hg", "2a", 0, 0.1672, 0], ["Hg", "4b", 0.2497, 0.3333, 0.4999], ["Cd", "2a", 0, 0.8327, 0.4997], ["S", "2a", 0, 0.1641, 0.6231], ["S", "2a", 0, 0.8332, 0.1262], ["S", "4b", 0.2486, 0.6673, 0.6229]], "relaxed_in": "r²SCAN+rVV10", "starting_structure": "a calculated one from the Alexandria database"}, "values": {"host_band_gap_eV": 0.89, "stable_charges": [0, -1], "transition_levels": [{"charges": "0/-1", "above_valence_band_eV": 0.03, "below_conduction_band_eV": 0.86, "kind": "shallow acceptor"}], "formation_energy_with_fermi_level_at_valence_band_top_eV": {"+1": 0.9, "0": 0.79, "-1": 0.82}, "formation_energy_with_fermi_level_in_mid_gap_eV": 0.37, "growth_for_these_energies": {"favours_the_defect": "most", "chemical_potentials_from_elements_at_0_K_eV": {"Li": -2.27, "Hg": -0.48}, "in_equilibrium_with": ["the phases into which the crystal would decompose, in its place", "elemental S", "solid HgS from the Materials Project", "solid Li₂S from the Materials Project"]}}, "ground_state": {"method": "r²SCAN+rVV10", "program": "our DFT code", "energy_above_hull_meV_per_atom": 36, "magnetic_order": "none"}, "notes_on_the_results": {"notes": ["Aligned by the mean electrostatic potential, HSE06's valence-band top lies 0.34 eV below r²SCAN+rVV10's, and its conduction-band bottom 0.29 eV above r²SCAN+rVV10's, whose gap is 0.26 eV with the supercell's settings. These values leave out spin–orbit coupling, which narrows the ground state's gap by 0.04 eV. Unless it is said below, a deep level stays put while those edges move, so its depth changes by that edge's shift.", "The level (0/−1) is shallow: no deeper state of its hole was found by a search that began in PBEsol, and a hydrogen-like model with a calculated band mass of 0.5 free-electron masses binds it by roughly 0.026 eV. No positive state was found to be stable in the gap (though the crossing (+1/−1) lies only 0.04 eV inside the valence band).", "At a charge of −1, it has 4 S at 2.44 Å, where Hg had 4 S at 2.55 Å.", "At a charge of +1 it or the atoms near it can rearrange, but the best such structure that was found misses being stable by 0.11 eV where it comes nearest: it has 4 S at 2.29 to 2.44 Å, where Hg had 4 S at 2.55 Å, and lies 0.6 Å off the site, and 2 S atoms have moved 1.0 to 1.1 Å towards the defect's site, and two S have formed a bond of 2.10 Å.", "These energies put the crystal 36 meV per atom above its competing phases of other formulas, so it is taken as level with them, which narrows the chemical potentials' range or fixes them.", "With the Fermi level at the valence-band top, the formation energy is 1.75 eV at a charge of +3 and 0.92 eV at +2. By these runs those charges are never stable, and in a larger cell the defect may not keep them.", "With the Fermi level less than 0.07 eV below the conduction-band bottom its energy is below zero, so it would form until it had pushed the Fermi level back.", "Another form of this crystal is 1 meV per atom lower, so this one may be unstable to a distortion that this supercell can't hold.", "The remaining notes are on the crystal's structure and ground state.", "In r²SCAN+rVV10, a gap as narrow as this crystal's is often half the real one, or less."]}, "run_times": {"this_property": ["Our DFT code, r²SCAN single point, 2 runs (16 atoms): 17 s (24 k-points) and 50 s (96 k-points) on 4 vCPUs (AMD EPYC).", "Our DFT code, r²SCAN single point with band energies (16 atoms, 72 k-points, bands at 93 k-points): 28 s on 16 vCPUs (AMD EPYC).", "Our DFT code, r²SCAN single point with band energies (16 atoms, 72 k-points, bands at 4 k-points): 35 s on 4 vCPUs (AMD EPYC).", "Our DFT code, HSE06 single point (16 atoms, 54 k-points): 2.0 min on 32 vCPUs (AMD EPYC).", "Our DFT code, r²SCAN single point with band energies (16 atoms, 54 k-points, bands at 4 k-points): 30 s on 4 vCPUs (AMD EPYC).", "Our DFT code, r²SCAN DFPT permittivity and Born charges with their ground state (16 atoms, 24 k-points): 4.3 min on 16 vCPUs (AMD EPYC).", "Our DFT code, r²SCAN DFPT Γ-point phonons with their ground state (16 atoms, 24 k-points): 37 min on 16 vCPUs (AMD EPYC).", "pydefect, finite-size charge corrections, 18 runs: 2 to 3 s each on 4 vCPUs, summing to 38 s.", "Its runs, timed or not, include those on the perfect crystal, and any on an element, but not those behind its hull of competing phases."]}}